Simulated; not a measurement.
{"material": "amorphous Hf₆₄Si₂₂Zr₁₄ oxide", "nominal_atomic_percent": {"Hf": 21.33, "O": 66.67, "Si": 7.33, "Zr": 4.67}, "how_its_cells_were_made": "The learned potential PET-MAD-S 1.6 cooled 6 melts of about 100 atoms (starting temperature 4100 to 4500 K) at 90 to 99 K/ps, with its pressure corrected to DFT's, to 45% of their starting temperature, and then to 300 K in a few ps. VASP, in r²SCAN+rVV10 without spin, then relaxed each glass's atoms and volume at 0 K. Springs kept the hot anions from pairing. So fast a quench leaves more disorder than a real glass has, and the composition may really crystallise or unmix.", "cells": 6, "density": {"method": "The volume that VASP's r²SCAN+rVV10 gave after the learned potential's quench.", "known_error": "It was 4% from the measured density (root mean square) in 45 oxide glasses and dense films.", "g_per_cm3": 7.3}, "thermal_conductivity": {"method": "Calculated by the harmonic theory of Allen and Feldman, in r²SCAN+rVV10 without spin, by our plane-wave PAW DFT code. That relaxed each cell's atoms again at its volume, to 0.003 eV/Å, and found its force constants by perturbation theory, at 500 eV and Γ. They were interpolated to 4×4×4 wavevectors, with the long-ranged forces of the Born charges. A mode's diffusivity sums its couplings to the others by the heat flux, and we gave that sum's delta function a Gaussian's standard deviation of 1.2 meV, which is four spacings of the lower half of the modes. The modes have Bose–Einstein statistics, and the structure is frozen at every temperature. Anharmonicity, the long free paths of sound waves, any electrons' heat and a film's interfaces are left out.", "known_error": "It usually reads low, and it failed its check on films. For about 55 bulk oxide glasses at room temperature, it gave a median 0.8 of the measured value, and 0.65 to 1.1 for eight in ten. About a quarter of those were measured as diffusivities, which we multiplied by our own heat capacities. For 19 oxide and nitride films the median was 0.8 too, but that range was 0.5 to 1.6, and it predicted the changes between one laboratory's films no better than assuming none. In–Zn and In–Ga–Zn oxides read 0.45 to 0.75, and no oxide of Hf or Zr could be checked. Other temperatures are nearly unchecked, and the cold values can be much lower still, as Si₃N₄'s was at 100 K.", "numerical_tests": "In tests on three to fourteen oxide cells each, other k-points, a higher cutoff or HSE06 moved the value at 300 K by under 2%. Twice the atoms moved Al₂O₃'s by 2%, and SiO₂'s by −1 ± 8%. VASP's force constants, with our own sum, agreed within 3% in two cells.", "at_300_k_w_per_m_k": 0.755, "its_standard_error_over_the_cells": 0.02, "by_cell_at_300_k_w_per_m_k": {"1": 0.708, "2": 0.775, "3": 0.805, "4": 0.739, "5": 0.714, "6": 0.787}, "thermal_diffusivity_at_300_k_mm2_per_s": 0.317, "by_temperature_w_per_m_k": {"100 K": 0.374, "150 K": 0.515, "200 K": 0.621, "250 K": 0.698, "300 K": 0.755, "400 K": 0.827, "500 K": 0.868, "600 K": 0.893}}, "minimum_thermal_conductivity": {"method": "Cahill and Pohl's formula, for comparison, with the speeds of sound from Voigt's averages of VASP's r²SCAN+rVV10 elastic constants. For those a learned potential proposed how the ions follow a strain.", "known_error": "For about 75 oxides and nitrides, the value at 300 K was a median 1.0 times the measured one, and 0.7 to 1.6 for eight in ten. Such cells' Young's moduli average about a fifth under the measured ones, so the speeds are probably a tenth low.", "longitudinal_and_transverse_speeds_km_per_s": [4.85, 2.49], "at_300_k_w_per_m_k": 0.91, "at_high_temperature_w_per_m_k": 1.0}, "thermodynamics": {"method": "Our harmonic sums over the same r²SCAN+rVV10 modes of our DFT code, at constant volume.", "known_error": "They weren't checked against measurements. They leave out anharmonicity, expansion, the glass transition and the configurational entropy.", "heat_capacity_j_per_g_k": {"100 K": 0.134, "150 K": 0.201, "200 K": 0.254, "250 K": 0.295, "300 K": 0.326, "400 K": 0.368, "500 K": 0.394, "600 K": 0.409}, "vibrational_entropy_at_300_k_j_per_k_and_mole_of_atoms": 18.9, "zero_point_energy_mev_per_atom": 75.5}, "vibrations": {"method": "Our sums over the same harmonic r²SCAN+rVV10 modes and Allen–Feldman diffusivities of our DFT code, with the cells pooled. A participation ratio is 1 where all atoms share a mode's energy equally.", "known_error": "They weren't checked against measurements. In four cells of various glasses, VASP's wavenumbers agreed within about 5 cm⁻¹ (root mean square). So small a cell describes the lowest band poorly, and overstates a localised mode's participation ratio.", "columns": ["per cent of the modes", "their mean diffusivity in mm²/s", "per cent of the conductivity at 300 K", "their mean participation ratio at Γ", "per cent of the infrared intensity at Γ, by the Born charges of every cell"], "by_wavenumber_per_cm": {"0 to 100": [9.0, 0.542, 21.2, 0.22, 0.9], "100 to 200": [17.3, 0.35, 25.4, 0.3, 4.1], "200 to 300": [15.2, 0.272, 16.2, 0.38, 13.2], "300 to 400": [13.2, 0.277, 12.7, 0.35, 18.1], "400 to 500": [12.7, 0.274, 10.5, 0.32, 18.6], "500 to 600": [11.2, 0.252, 7.2, 0.29, 14.3], "600 to 700": [6.8, 0.295, 4.2, 0.25, 7.0], "700 to 800": [5.0, 0.195, 1.6, 0.17, 5.1], "800 to 900": [3.5, 0.107, 0.5, 0.08, 5.4], "900 to 1000": [3.5, 0.106, 0.4, 0.08, 6.5], "1000 to 1100": [2.1, 0.096, 0.2, 0.05, 5.0], "1100 to 1200": [0.4, 0.073, 0.0, 0.03, 1.6]}}, "dielectric_response": {"method": "Perturbation theory in r²SCAN+rVV10 by our DFT code, on a shifted 2×2×2 mesh, with the ions' part from the harmonic modes at Γ. One soft mode can dominate that part in a cell, so these are medians over every cell.", "known_error": "These weren't themselves checked against measurements. In 356 oxide cells both constants were a median 2% above those of a method in VASP, whose static constant erred by about 25% against measured oxides. That one was 1.6 to 1.8 times too high for five of nine films with much La or Zr, and only 0.4 to 0.6 of the four highest measured constants, those of Nb₂O₅, SrTa₂O₆, LaLuO₃ and a bismuth borate.", "electronic_dielectric_constant": 3.9, "static_dielectric_constant": 17.3, "mean_born_charges_e": {"Hf": 4.9, "O": -2.32, "Si": 3.59, "Zr": 5.04}}, "run_times": ["r²SCAN+rVV10 relaxation, perturbation theory with a field and Allen–Feldman sums in our DFT code, 6 runs (99 to 102 atoms): 688 to 901 s each on 16 vCPUs (AMD EPYC)."]}